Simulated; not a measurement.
{"formula": "SrCaSn", "space_group": "Pnma", "property": "point defect", "of": {"defect": "La on Sr's site"}, "method": {"name": "r²SCAN supercell at one k-point, searched from several starting structures in PBEsol, corrected for its size, and set against HSE06's band edges", "program": "VASP 6.6.1, with our DFT code for the band edges and the permittivity, and pydefect 0.10.1 for the correction"}, "notes": ["Charges from +1 to −1 were calculated, in a supercell of 48 atoms whose images lie 12.8 Å apart. There, at one mean-value k-point, away from Γ, VASP relaxed eleven defect structures with PBEsol, and then, with r²SCAN, the best at each charge that the defect held. A relaxation stops, often at its first step in the second functional, once it is predicted to gain under 4 meV more in the first or 8 meV in the second, and that gain is counted. One that runs out of steps may have up to 50 meV left. The size correction (after Kumagai and Oba) uses a static permittivity of 22 to 23 by axis.", "Where La has a partly filled d or f shell, its levels are less sure, since r²SCAN misplaces such a shell.", "Only the nearest neighbours are listed, so longer bonds may be left out."], "caution": "Some of these results are doubtful; see the notes after them.", "structure": {"cell": {"a": 8.455, "b": 5.17, "c": 9.609}, "sites": [["Sr", "4c", 0.0211, 0.25, 0.1821], ["Ca", "4c", 0.1488, 0.25, 0.5714], ["Sn", "4c", 0.2652, 0.25, 0.8916]], "relaxed_in": "r²SCAN", "starting_structure": "a measured one from the Crystallography Open Database"}, "values": {"host_band_gap_eV": 0.67, "stable_charges": [1, 0], "transition_levels": [{"charges": "+1/0", "above_valence_band_eV": 0.66, "below_conduction_band_eV": 0.01, "kind": "shallow donor"}], "formation_energy_with_fermi_level_at_valence_band_top_eV": {"+1": -0.34, "0": 0.32}, "formation_energy_with_fermi_level_in_mid_gap_eV": 0.0, "growth_for_these_energies": {"favours_the_defect": "most", "chemical_potentials_from_elements_at_0_K_eV": {"La": 0.0, "Sr": -0.13}, "in_equilibrium_with": ["solid CaLaSn (structure by analogy)"]}}, "ground_state": {"method": "r²SCAN", "program": "our DFT code", "energy_above_hull_meV_per_atom": 0, "magnetic_order": "none"}, "notes_on_the_results": {"notes": ["Aligned by the mean electrostatic potential, HSE06's valence-band top lies 0.08 eV below r²SCAN's, and its conduction-band bottom 0.01 eV below r²SCAN's, whose gap is 0.59 eV with the supercell's settings. These values leave out spin–orbit coupling, which narrows the ground state's gap by 0.04 eV. Unless it is said below, a deep level stays put while those edges move, so its depth changes by that edge's shift.", "The level (+1/0) is shallow: no deeper state of its electron was found by a search that began in PBEsol, and a hydrogen-like model with a calculated band mass of 0.27 free-electron masses binds it by under 0.01 eV.", "At a charge of +1, it has 5 Sn at 3.30 to 3.65 Å and 6 Ca at 3.81 to 4.00 Å, where Sr had 5 Sn at 3.47 to 3.74 Å and 6 Ca at 3.79 to 3.98 Å.", "With the Fermi level at the valence-band top, the formation energy is 1.25 eV at a charge of −1. By these runs that charge is never stable, and in a larger cell the defect may not keep it.", "With the Fermi level less than 0.34 eV above the valence-band top its energy is below zero, so it would form until it had pushed the Fermi level back.", "The remaining notes are on the crystal's structure and ground state.", "At its size, the gap in r²SCAN is typically 20 to 40% too narrow, by our tests, and can be under half the real one."], "on_the_method": {"known_error": "Twenty donors' levels were 0.15 eV from measured ones on average, but the seven deeper than 0.1 eV were 0.4 off and the worst 1.4; formation energies were 0.5 eV off for Schottky and Frenkel pairs, nearly all in halides, and a like calculation of neutral oxygen vacancies was 0.8 eV off."}}, "run_times": {"this_property": ["Our DFT code, r²SCAN single point, 2 runs (12 atoms): 11 s (24 k-points) and 19 s (90 k-points) on 4 vCPUs (AMD EPYC).", "Our DFT code, HSE06 single point with band energies (12 atoms, 54 k-points, bands at 4 k-points): 2.5 min on 32 vCPUs (AMD EPYC).", "Our DFT code, r²SCAN single point with band energies (12 atoms, 54 k-points, bands at 4 k-points): 13 s on 4 vCPUs (AMD EPYC).", "Our DFT code, r²SCAN DFPT Γ-point phonons, permittivity and Born charges with their ground state (12 atoms, 90 k-points, further k-points of its own for the field's response): 2.3 min on 16 vCPUs (AMD EPYC).", "pydefect, finite-size charge corrections, 11 runs: 2 to 3 s each on 4 vCPUs (AMD EPYC), summing to 25 s.", "Its runs, timed or not, include those on the perfect crystal, and any on an element, but not those behind its hull of competing phases."]}}